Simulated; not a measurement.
{"formula": "C9H6O2", "space_group": "P-1", "property": "Bader charges", "method": {"name": "r²SCAN+rVV10, with Bader's analysis of an all-electron density by linearised augmented plane waves (LAPW), on the structure that was relaxed by PAW", "program": "dft", "known_error": "We give no figure for the error by LAPW, which is used since the crystal has a C–C bond under 1.3 Å. How the electrons of a short C–C bond, triple or double, are divided between its two carbons is sensitive to the method and the basis, so those carbons' own charges are less sure than an element's mean."}, "notes": ["Sites are numbered by element in the order of the structure's list, and are given only where an element's atoms differ by 0.05 e or more.", "A Bader charge is not an oxidation state: in a salt it's usually smaller, and in an alloy it also counts how the atoms share the space.", "Our own script averages the atoms' charges, and gives any maximum of the density on a bond between two like atoms of a non-metal or metalloid to those atoms.", "The remaining notes are on the crystal's structure and ground state.", "In a crystal of molecules, the gap in r²SCAN+rVV10 was typically 35 to 45% narrower than by G₀W₀ in our tests."], "values": {"mean_charges_e": {"C": 0.15, "H": 0.18, "O": -1.24}, "charges_of_unlike_sites_e": {"C1": 0.01, "C2": 0.0, "C3": -0.01, "C4": 0.09, "C5": -0.37, "C6": 0.02, "C7": -0.01, "C8": 0.01, "C9": 1.63, "H1": 0.05, "H2": 0.07, "H3": 0.05, "H4": 0.2, "H5": 0.08, "H6": 0.66}, "mean_basin_volumes_Å3": {"C": 11.0, "H": 5.3, "O": 17.1}}, "structure": {"cell": {"a": 3.694, "b": 8.058, "c": 11.713, "alpha": 102.3, "beta": 95.64, "gamma": 100.88}, "sites": [["C", "2i", 0.1245, 0.5078, 0.281], ["C", "2i", 0.1422, 0.4534, 0.1615], ["C", "2i", 0.1918, 0.4027, 0.3567], ["C", "2i", 0.2304, 0.2924, 0.1162], ["C", "2i", 0.2634, 0.2393, 0.9948], ["C", "2i", 0.299, 0.1958, 0.8921], ["C", "2i", 0.2765, 0.2414, 0.3124], ["C", "2i", 0.2961, 0.1863, 0.1925], ["C", "2i", 0.3589, 0.1302, 0.392], ["H", "2i", 0.0571, 0.6326, 0.315], ["H", "2i", 0.0902, 0.5361, 0.1027], ["H", "2i", 0.1846, 0.4448, 0.4503], ["H", "2i", 0.3366, 0.1538, 0.8021], ["H", "2i", 0.3648, 0.0623, 0.1583], ["H", "2i", 0.3987, 0.1116, 0.5531], ["O", "2i", 0.3128, 0.188, 0.5023], ["O", "2i", 0.4672, 0.9941, 0.3581]], "relaxed_in": "r²SCAN+rVV10", "starting_structure": "a measured one from the Crystallography Open Database"}, "ground_state": {"method": "r²SCAN+rVV10", "program": "dft", "energy_above_hull_meV_per_atom": 296, "magnetic_order": "none"}, "notes_on_the_results": {"notes": ["The remaining notes are on the crystal's structure and ground state.", "Its volume ends 9% smaller than in the measured structure from which it began. The calculation leaves out thermal and zero-point expansion."]}, "run_times": {"this_property": ["r²SCAN+rVV10 all-electron LAPW single point with Bader charges (34 atoms, 144 k-points): 3.7 min on 16 vCPUs (Intel Xeon)."]}}